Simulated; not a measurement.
{"formula": "FeNiGaAl", "space_group": "Pmmm", "property": "relaxed structure and formation energy", "method": {"name": "r²SCAN", "program": "dft", "known_error": "On magnetic metals in our tests, it missed measured formation enthalpies by 0.08 eV per atom and volumes by 2% on average. Its competing phases and elements may have used any of our builds. Put on one zero, their energies agreed within 0.13 meV per atom in nine of ten, but about one magnetic run in fifty ended in another state."}, "notes": ["A learned potential took the relaxation's first steps, and DFT finished it. No distortion of lower symmetry was looked for, except any that an order of spins or orbitals brings, so the crystal may be unstable against one.", "The hull is built from a list of measured and predicted phases of these elements, in the same method. Most of those were relaxed by a learned potential and then loosely by DFT, which in a few left the potential's cell as it was.", "In our tests the cohesive energies of 22 transition metals missed by 0.4 eV per atom on average, and a compound carries its elements' errors in proportion.", "The states at the Fermi level are averaged over about 0.1 eV.", "Our list of phases has no other structure of this formula, so none was compared.", "r²SCAN puts the magnetic metals Cr, Fe and Co too low in energy beside many of their compounds, so one that has been made can seem unstable, most of all where that element is among its competing phases. In our tests, the formation energies of CoSb, Co₂P, Zr₂Co, HfCo₂, FeGe, FeSi and Cr₃Si lay about 0.1 to 0.2 eV per atom above measured ones, but those of Pt's alloys with Cr or Fe (CrPt₃, FePt, FePt₃ and Fe₃Pt) lay about as far below.", "r²SCAN can give a metal moments that are too large, or that the real one lacks, and can choose the wrong order."], "values": {"formation_energy_eV_per_atom": -0.343, "energy_above_hull_meV_per_atom": 61, "cohesive_energy_eV_per_atom": 4.28, "band_gap_eV": 0.0, "states_at_fermi_level_per_eV_per_atom": 0.31, "unenhanced_sommerfeld_coefficient_mJ_per_K2_per_mol_of_atoms": 0.74, "density_g_per_cm3": 7.27, "volume_Å3_per_atom": 12.07, "magnetic_order": "antiferromagnetic", "kind_of_order_is_decided_in_this_method": true, "net_moment_μB_per_formula_unit": 0.0, "dimensions_of_bonding": 3, "is_polar": false, "nearest_neighbours_Å": {"Fe–Ga": 2.5, "Ni–Al": 2.5}, "neighbours": {"Fe": "4 Ga at 2.50 Å, 4 Al at 2.51 Å, 4 Ni at 2.88 Å and 2 Fe at 2.91 Å", "Ni": "4 Al at 2.50 Å, 4 Ga at 2.51 Å, 4 Fe at 2.88 Å and 2 Ni at 2.91 Å", "Ga": "4 Fe at 2.50 Å, 4 Ni at 2.51 Å, 4 Al at 2.88 Å and 2 Ga at 2.91 Å", "Al": "4 Ni at 2.50 Å, 4 Fe at 2.51 Å, 4 Ga at 2.88 Å and 2 Al at 2.91 Å"}, "lowest_mixture_of_other_formulas": [{"formula": "Ni2Al3", "space_group": "P-3m1", "share_of_atoms": 0.312, "formation_energy_eV_per_atom": -0.64, "structure_is_from": "the Materials Project"}, {"formula": "Ni2Ga2Al", "space_group": "P-3m1", "share_of_atoms": 0.312, "formation_energy_eV_per_atom": -0.506, "structure_is_from": "OQMD"}, {"formula": "Fe3Ga", "space_group": "Pm-3m", "share_of_atoms": 0.278, "formation_energy_eV_per_atom": -0.126, "structure_is_from": "the Materials Project"}, {"formula": "Fe3Ga4", "space_group": "C2/m", "share_of_atoms": 0.097, "formation_energy_eV_per_atom": -0.113, "structure_is_from": "the Materials Project"}], "energy_above_that_mixture_meV_per_atom": 61}, "structure": {"cell": {"a": 2.914, "b": 4.061, "c": 4.078}, "sites": [["Fe", "1a", 0, 0, 0], ["Ni", "1g", 0, 0.5, 0.5], ["Ga", "1f", 0.5, 0.5, 0], ["Al", "1d", 0.5, 0, 0.5]], "relaxed_in": "r²SCAN", "before_relaxation": {"source": "a calculated one from the Alexandria database", "space_group": "Pmmm", "cell": {"a": 2.951, "b": 4.028, "c": 4.036}, "sites": [["Fe", "1a", 0, 0, 0], ["Ni", "1g", 0, 0.5, 0.5], ["Ga", "1f", 0.5, 0.5, 0], ["Al", "1d", 0.5, 0, 0.5]]}}, "notes_on_the_results": {"notes": ["The formation energy is relative to ferromagnetic bcc Fe, ferromagnetic fcc Ni, α-Ga and fcc Al."]}, "run_times": {"relaxation_and_ground_state": ["The learned potential PET-OMat, first guess at the structure, which DFT may not use (4 atoms): 7 s on 4 vCPUs (AMD EPYC).", "r²SCAN single point, 19 runs: from 7 s (4 atoms, 648 k-points, light settings) to 19 s (8 atoms, 324 k-points, spin-polarised, light settings) on 4 vCPUs (AMD EPYC), summing to 3.9 min.", "r²SCAN single point, 2 runs (spin-polarised): 10 s (8 atoms, 864 k-points) and 13 s (16 atoms, 225 k-points, light settings) on 16 vCPUs (AMD EPYC).", "r²SCAN relaxation, 4 runs (spin-polarised): from 13 s (8 atoms, 8×8×8 k-mesh, 6 steps) to 27 s (4 atoms, 4,320 k-points, 7 steps) on 16 vCPUs (AMD EPYC), summing to 69 s.", "r²SCAN single point with band energies (8 atoms, 864 k-points, bands at 366 k-points, spin-polarised): 20 s on 16 vCPUs (AMD EPYC).", "Together these used 46 vCPU-minutes."]}}